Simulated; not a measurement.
{"property": "hyperfine couplings of a paramagnetic defect, as ESR and ENDOR would see them", "host": "silicon", "formula": "Si", "defect": "B on a site of Si next to N on a site of Si", "symbol": "B_Si–N_Si", "charge": -1, "spin_S": "1/2", "method": "Every coupling is calculated by DFT, and not measured, in the plane-wave PAW program VASP 6.6.1 (a patched build), with the tensors as in Szász, Hornos, Marsman and Gali (Phys. Rev. B 88, 075202). Each is under its method's name: the screened hybrid HSE06; DD-PBE0, an unscreened hybrid with a share of 1/ε∞ = 0.089 of exact exchange (with ε∞ from HSE06 in our DFT code); the meta-GGA r²SCAN; or the GGA PBEsol. With less exact exchange a trapped carrier tends to spread further. The cell has 216 sites, on r²SCAN's lattice from our DFT code, with the Γ point alone, a cutoff of 400 eV and the PAW files B, N and Si_GW. The starting structure and the spin came from an earlier search over sites, shapes and spins, in r²SCAN and HSE06 in our DFT code. HSE06 relaxed it at that spin, aiming at forces under 0.05 eV/Å. Each method was then made self-consistent at that one structure and spin, from HSE06's orbitals. To show the one k-point's error, which is probably smaller in the hybrids, PBEsol was also run on a 2×2×2 Monkhorst–Pack mesh. The contact term includes VASP's perturbative term for the core's polarisation at B and N, which VASP finds with a GGA's potential in every method. It leaves out the frozen core's polarisation at Si. The calculation is scalar-relativistic, with no spin–orbit coupling, and so has no g shift and no orbital term. It has no vibrations either. Nuclear spins, moments and abundances are from EasySpin's table, after Stone (IAEA INDC(NDS)-0658 and 0650).", "lab_check": "For nuclei other than transition-metal guests' own, the method passed its check against 73 measured couplings of 45 centres: HSE06's median error in a coupling's size was 7%, with 65 within 30%. DD-PBE0's was 7%, r²SCAN's 10% and PBEsol's 19%. HSE06's median error in 16 measured quadrupole couplings' sizes was 8%, and 58 of 71 centres had the point group of their source's model. Signs weren't checked, and many of the measured values were read from abstracts or from others' tables. Another 8 measured centres have no finished calculation.", "known_error": "In tests in HSE06 on a few centres, the largest coupling of the atom with the most spin changed by up to 7% in a cell twice as large (5 centres, in SiC, AlN, Si₃N₄ and HfO₂), by up to 3% with a higher cutoff and finer grids (9 centres), and by under 1% when relaxed further (10). In the first two of those tests, weaker couplings changed by up to 11% and 6%. All of those were at the Γ point. For five more centres in smaller cells of InGaZnO₄, In₂O₃ and ZnO, three of them at a mean-value point, the higher cutoff and finer grids changed none by over 4%. In narrower gaps the spin reaches further, and the errors are larger: for Se⁺ in Si, in PBEsol, 512 sites on a mesh changed the nearest Si's coupling by about 20%, and a weaker one by over a factor of two. Each PAW file was tested on a few small radicals or free ions, against all-electron X2C in PySCF in the same functional, with the coupling's operator by our own code. Each isotope below has VASP's error in a for the worst test with s-like spin, and for the worst with pure p or d spin, whose a comes from polarisation alone, where there was such a test. Those errors are percentages of the all-electron HSE06 value, and a positive one lies on the side away from zero. With p or d spin, much of r²SCAN's and PBEsol's difference from HSE06 in a is this error in the core's treatment, so b and the atoms' spins compare the functionals more fairly. The field gradients weren't tested in that way. Quadrupole couplings of B, Zn, Ga, Ge and In may be somewhat off. Searching 61 defects again, with three times the random moves, found a lower state at 7 of their 183 stable charges (4%).", "definitions": "Couplings are for H = S·A·I, with the state's whole spin S, and include the sign of the isotope's magnetic moment. The isotropic part a is the contact term. The axial part b is half of the dipolar principal value of largest size, so an axial tensor has a + 2b along its axis and a − b across it. At g = 2, 28.0 MHz splits a line by 1 mT. Vzz is the electric field gradient's principal value of largest size, and η is |Vxx − Vyy|/|Vzz|. In the methods other than HSE06, b and Vzz are from the principal values whose axes lie nearest to HSE06's. An atom's spin is the net spin, in electrons, of all the space that is nearer to it than to any other atom, so a vacancy's is shared among its neighbours. The parts by angular momentum are those within its PAW sphere, which misses much of a diffuse orbital and can take in some of a neighbour's. Places are in Å from the defect's middle. They and the axes are in the Cartesian frame of the primitive cell below. A small v is a vacancy.", "notes": ["In PBEsol the largest coupling of the atom with the most spin differs between the one k-point and the mesh by 22% of the larger, so the other methods' values may be rough too."], "structure_in_HSE06": {"in_words": "One N lies 0.58 Å from a 4-fold site of Si, with 3 Si at 1.83 to 1.84 Å. One B lies 0.54 Å from a 4-fold site of Si, with 3 Si at 2.01 Å. Those two atoms are 3.48 Å apart.", "atoms_as_element_x_y_z_spin": ["N -1.00 -1.00 -1.01 0.03", "B 1.00 1.00 1.01 0.42", "Si 0.34 -1.88 -1.89 0.02", "Si -1.88 0.34 -1.89 0.02", "Si -1.88 -1.88 0.34 0.02", "Si 1.97 -0.48 1.97 0.02", "Si -0.48 1.97 1.97 0.02", "Si 1.97 1.97 -0.47 0.02"]}, "spin_on_all_atoms_by_element": {"HSE06": {"B": 0.42, "N": 0.03, "Si": 0.55}, "DD-PBE0": {"B": 0.35, "N": 0.03, "Si": 0.62}, "r²SCAN": {"B": 0.4, "N": 0.03, "Si": 0.57}, "PBEsol": {"B": 0.24, "N": 0.03, "Si": 0.73}, "PBEsol on the mesh": {"B": 0.32, "N": 0.03, "Si": 0.65}}, "isotopes": {"¹¹B": {"I": "3/2", "γ/2π_MHz/T": 13.663, "Q_barn": 0.04059, "natural_abundance_percent": 80.1, "tests_on_radicals": {"with s-like spin": {"all_electron_a_in_HSE06_MHz": 375, "VASP's_error_percent": {"HSE06": 1, "r²SCAN": 2, "PBEsol": 4}}, "with pure p spin": {"all_electron_a_in_HSE06_MHz": -22.0, "VASP's_error_percent": {"HSE06": 99, "r²SCAN": -81, "PBEsol": 5}}, "VASP's_error_in_b_in_HSE06_percent": 2}}, "¹⁴N": {"I": "1", "γ/2π_MHz/T": 3.078, "Q_barn": 0.02044, "natural_abundance_percent": 99.632, "tests_on_radicals": {"with s-like spin": {"all_electron_a_in_HSE06_MHz": 127, "VASP's_error_percent": {"HSE06": 2, "r²SCAN": 13, "PBEsol": 5}}, "with pure p spin": {"all_electron_a_in_HSE06_MHz": 26.2, "VASP's_error_percent": {"HSE06": 6, "r²SCAN": 67, "PBEsol": 22}}, "VASP's_error_in_b_in_HSE06_percent": 3}}, "²⁹Si": {"I": "1/2", "γ/2π_MHz/T": -8.465, "natural_abundance_percent": 4.6832, "tests_on_radicals": {"with s-like spin": {"all_electron_a_in_HSE06_MHz": -416, "VASP's_error_percent": {"HSE06": 1, "r²SCAN": -5, "PBEsol": 2}}, "with pure p spin": {"all_electron_a_in_HSE06_MHz": -145, "VASP's_error_percent": {"HSE06": 3, "r²SCAN": -15, "PBEsol": 8}}, "VASP's_error_in_b_in_HSE06_percent": -1}}}, "about_the_shells": "No symmetry was imposed on the runs. The approximate point group has those of the crystal's operations that keep the nearby atoms within 0.07 Å (0.2 Å in a flexible network, if its bonds match), and the main spins and their couplings within 15%, in HSE06 or on a mesh if one was run. Spins and tensors are averaged over it, since the supercell and its k-point often have less symmetry than the defect. Where they split like nuclei by more than that, the group found is too low. A shell is the nuclei of one element that lie about as far from the defect's middle and whose principal values match within about 5% of the largest, by symmetry or by chance. Its values are their mean, and its place, neighbours and axis are those of one of them. Only the defect's own atoms, those with the most spin and the most strongly coupled are given, and none that lies nearly as close to the defect's image in the next cell. The values are for one frozen structure, whose spin can be gathered on fewer atoms than ESR finds. A real centre that hops or tunnels between like distortions shows their average, and one on another of the host's sites may differ.", "approximate_point_group": "C3v", "shells": [{"nucleus": "¹¹B", "count": 1, "role": "the defect's own and the one with the most spin in HSE06", "place_Å": "1.00 1.00 1.01", "neighbours": "3 Si at 2.01 Å", "spin_on_each_atom": {"HSE06": 0.423, "DD-PBE0": 0.35, "r²SCAN": 0.404, "PBEsol": 0.243, "PBEsol on the mesh": 0.325}, "spin_in_its_sphere_in_HSE06": {"s": 0.015, "p": 0.168}, "isotropic_a_MHz": {"HSE06": 38.0, "DD-PBE0": 32.5, "r²SCAN": 68.4, "PBEsol": 24.5, "PBEsol on the mesh": 29.5}, "core's_part_of_a_in_HSE06_MHz": -28.7, "axial_b_MHz": {"HSE06": 20.9, "DD-PBE0": 17.9, "r²SCAN": 20.9, "PBEsol": 12.0, "PBEsol on the mesh": 16.3}, "principal_values_in_HSE06_MHz": [79.9, 17.1, 17.1], "axis_of_b_in_HSE06": "0.58 0.58 0.58", "quadrupole_coupling_eQVzz/h_MHz": {"HSE06": 2.53, "DD-PBE0": 2.7, "r²SCAN": 2.48, "PBEsol": 2.87, "PBEsol on the mesh": 2.55}, "η_in_HSE06": 0.0}, {"nucleus": "¹⁴N", "count": 1, "role": "the defect's own", "place_Å": "-1.00 -1.00 -1.01", "from_the_nearest_atom_with_the_most_spin_Å": 3.48, "neighbours": "3 Si at 1.83 to 1.84 Å", "spin_on_each_atom": {"HSE06": 0.028, "DD-PBE0": 0.028, "r²SCAN": 0.029, "PBEsol": 0.027, "PBEsol on the mesh": 0.028}, "spin_in_its_sphere_in_HSE06": {"s": 0.008, "p": 0.003}, "isotropic_a_MHz": {"HSE06": 27.3, "DD-PBE0": 32.0, "r²SCAN": 30.5, "PBEsol": 36.0, "PBEsol on the mesh": 27.7}, "core's_part_of_a_in_HSE06_MHz": 0.48, "axial_b_MHz": {"HSE06": 0.27, "DD-PBE0": 0.2, "r²SCAN": 0.37, "PBEsol": 0.08, "PBEsol on the mesh": 0.29}, "principal_values_in_HSE06_MHz": [27.8, 27.0, 27.0], "axis_of_b_in_HSE06": "0.58 0.58 0.58", "quadrupole_coupling_eQVzz/h_MHz": {"HSE06": -3.35, "DD-PBE0": -3.2, "r²SCAN": -3.22, "PBEsol": -2.95, "PBEsol on the mesh": -3.03}, "η_in_HSE06": 0.0}, {"nucleus": "²⁹Si", "count": 3, "place_Å": "0.71 3.41 3.41", "from_the_nearest_atom_with_the_most_spin_Å": 3.42, "neighbours": "4 Si at 2.35 to 2.36 Å", "spin_on_each_atom": {"HSE06": 0.031, "DD-PBE0": 0.029, "r²SCAN": 0.029, "PBEsol": 0.025, "PBEsol on the mesh": 0.029}, "spin_in_its_sphere_in_HSE06": {"s": 0.006, "p": 0.006, "d": 0.001}, "isotropic_a_MHz": {"HSE06": -54.7, "DD-PBE0": -47.0, "r²SCAN": -51.4, "PBEsol": -36.1, "PBEsol on the mesh": -40.9}, "axial_b_MHz": {"HSE06": -2.93, "DD-PBE0": -2.62, "r²SCAN": -2.92, "PBEsol": -2.2, "PBEsol on the mesh": -2.47}, "principal_values_in_HSE06_MHz": [-60.6, -53.1, -50.5], "axis_of_b_in_HSE06": "0.83 0.40 0.40"}, {"nucleus": "²⁹Si", "count": 3, "place_Å": "-0.65 4.78 4.78", "from_the_nearest_atom_with_the_most_spin_Å": 5.59, "neighbours": "4 Si at 2.36 Å", "spin_on_each_atom": {"HSE06": 0.017, "DD-PBE0": 0.016, "r²SCAN": 0.017, "PBEsol": 0.013, "PBEsol on the mesh": 0.016}, "spin_in_its_sphere_in_HSE06": {"s": 0.003, "p": 0.005}, "isotropic_a_MHz": {"HSE06": -29.1, "DD-PBE0": -27.0, "r²SCAN": -27.3, "PBEsol": -23.6, "PBEsol on the mesh": -28.2}, "axial_b_MHz": {"HSE06": -1.56, "DD-PBE0": -1.35, "r²SCAN": -1.46, "PBEsol": -1.04, "PBEsol on the mesh": -1.44}, "principal_values_in_HSE06_MHz": [-32.2, -27.7, -27.4], "axis_of_b_in_HSE06": "0.63 -0.55 -0.55"}, {"nucleus": "²⁹Si", "count": 3, "place_Å": "1.97 1.97 -0.47", "from_the_nearest_atom_with_the_most_spin_Å": 2.01, "neighbours": "1 B at 2.01 Å and 3 Si at 2.36 to 2.38 Å", "spin_on_each_atom": {"HSE06": 0.016, "DD-PBE0": 0.016, "r²SCAN": 0.01, "PBEsol": 0.015, "PBEsol on the mesh": 0.018}, "spin_in_its_sphere_in_HSE06": {"s": -0.003, "p": -0.008, "d": 0.008}, "isotropic_a_MHz": {"HSE06": 28.1, "DD-PBE0": 20.7, "r²SCAN": 26.0, "PBEsol": 13.4, "PBEsol on the mesh": 17.1}, "axial_b_MHz": {"HSE06": 0.62, "DD-PBE0": 0.42, "r²SCAN": 0.57, "PBEsol": 0.19, "PBEsol on the mesh": 0.25}, "principal_values_in_HSE06_MHz": [29.4, 27.8, 27.1], "axis_of_b_in_HSE06": "0.71 0.71 0.00"}, {"nucleus": "²⁹Si", "count": 6, "place_Å": "0.71 3.33 -1.95", "from_the_nearest_atom_with_the_most_spin_Å": 3.78, "neighbours": "4 Si at 2.36 to 2.38 Å", "spin_on_each_atom": {"HSE06": 0.011, "DD-PBE0": 0.011, "r²SCAN": 0.012, "PBEsol": 0.011, "PBEsol on the mesh": 0.012}, "spin_in_its_sphere_in_HSE06": {"s": 0.001, "p": 0.003}, "isotropic_a_MHz": {"HSE06": -11.7, "DD-PBE0": -9.63, "r²SCAN": -11.7, "PBEsol": -6.63, "PBEsol on the mesh": -9.19}, "axial_b_MHz": {"HSE06": -1.06, "DD-PBE0": -1.02, "r²SCAN": -1.17, "PBEsol": -0.9, "PBEsol on the mesh": -0.98}, "principal_values_in_HSE06_MHz": [-13.8, -10.8, -10.5], "axis_of_b_in_HSE06": "0.76 -0.65 0.07"}, {"nucleus": "²⁹Si", "count": 3, "caution": "Some of these results are doubtful; see the notes after them.", "place_Å": "0.68 -4.74 -4.74", "from_the_nearest_atom_with_the_most_spin_Å": 8.13, "neighbours": "4 Si at 2.35 to 2.36 Å", "spin_on_each_atom": {"HSE06": 0.004, "DD-PBE0": 0.004, "r²SCAN": 0.004, "PBEsol": 0.005, "PBEsol on the mesh": 0.003}, "spin_in_its_sphere_in_HSE06": {"s": 0.001, "p": 0.001}, "isotropic_a_MHz": {"HSE06": -4.75, "DD-PBE0": -5.56, "r²SCAN": -5.43, "PBEsol": -5.78, "PBEsol on the mesh": -3.57}, "axial_b_MHz": {"HSE06": -0.23, "DD-PBE0": -0.3, "r²SCAN": -0.3, "PBEsol": -0.39, "PBEsol on the mesh": -0.14}, "principal_values_in_HSE06_MHz": [-5.2, -4.6, -4.44], "axis_of_b_in_HSE06": "1.00 -0.05 -0.05", "notes_on_the_results": {"caution": ["Between the one k-point and the mesh, PBEsol differs by over a third in this shell's largest hyperfine coupling, so every method is rough there."]}}, {"nucleus": "²⁹Si", "count": 6, "caution": "Some of these results are doubtful; see the notes after them.", "place_Å": "-6.07 4.72 -0.67", "from_the_nearest_atom_with_the_most_spin_Å": 8.16, "neighbours": "4 Si at 2.36 to 2.39 Å", "spin_on_each_atom": {"HSE06": 0.002, "DD-PBE0": 0.002, "r²SCAN": 0.002, "PBEsol": 0.004, "PBEsol on the mesh": 0.003}, "spin_in_its_sphere_in_HSE06": {"s": 0.001}, "isotropic_a_MHz": {"HSE06": -4.9, "DD-PBE0": -7.19, "r²SCAN": -6.15, "PBEsol": -10.8, "PBEsol on the mesh": -6.01}, "axial_b_MHz": {"HSE06": -0.09, "DD-PBE0": -0.13, "r²SCAN": -0.13, "PBEsol": -0.21, "PBEsol on the mesh": -0.13}, "principal_values_in_HSE06_MHz": [-5.08, -4.85, -4.79], "axis_of_b_in_HSE06": "-0.58 0.66 0.48", "notes_on_the_results": {"caution": ["Between the one k-point and the mesh, PBEsol differs by over a third in this shell's largest hyperfine coupling, so every method is rough there."]}}], "agreement_between_methods": {"about": "Each is against HSE06. The overlap is 1 − Σ|s − s′|/Σ(|s| + |s′|) over all atoms, and is 1 where their spins are the same. The counts and the mean are over the shells above that have a principal value of 5 MHz or more in HSE06, and the mean is of the changes' sizes, in the principal value whose axis lies nearest to that of HSE06's largest.", "DD-PBE0": {"overlap_of_the_atoms'_spins": 0.91, "shells_with_the_same_sign_of_a": "8 of 8", "same_strongest_shell": true, "mean_change_in_the_largest_principal_value_percent": 20}, "r²SCAN": {"overlap_of_the_atoms'_spins": 0.95, "shells_with_the_same_sign_of_a": "8 of 8", "same_strongest_shell": true, "mean_change_in_the_largest_principal_value_percent": 14}, "PBEsol": {"overlap_of_the_atoms'_spins": 0.78, "shells_with_the_same_sign_of_a": "8 of 8", "same_strongest_shell": true, "mean_change_in_the_largest_principal_value_percent": 45}}, "host_crystal": {"space_group": "Fd-3m", "primitive_cell_Å": ["0.0000 2.7221 -2.7221", "-2.7221 -2.7221 0.0000", "0.0000 2.7221 2.7221"], "supercell_matrix": [[-3, -6, -3], [-3, 0, 3], [-3, 0, -3]], "nearest_image_Å": 16.3}, "run_times": ["a rough start in PBEsol or PBEsol+U, an HSE06 relaxation, and the couplings in HSE06 and then in the three other methods, and in PBEsol on a mesh, in VASP (216 atoms): 6,415 s on 32 vCPUs (AMD EPYC)."]}